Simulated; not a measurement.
{"formula": "KBF4", "space_group": "Pnma", "property": "large polarons", "method": {"name": "r²SCAN, by Fröhlich's model and Feynman's solution of it, from the band masses, the Born charges and the vibrations at Γ", "program": "our DFT code", "known_error": "In our tests on six simple semiconductors and halides, the electrons' coupling lay within 20% of the value that follows from measurements in five (listed by Devreese, arXiv:cond-mat/0004497) and was half of it in CuCl (whose measured phonon we took from memory), and holes, edges of d or f bands and compounds of Pb, Bi or Po weren't tested."}, "notes": ["Masses are in electron masses, at the polar phonons' energy from each band edge, and α is the Fröhlich coupling. The model leaves out short-range forces, which can trap a carrier whatever its α.", "Here k is in the reciprocal vectors of the cell that is given.", "The remaining notes are on the crystal's structure and ground state.", "The gap of a halide in r²SCAN is typically 25 to 35% too narrow, by our tests."], "caution": "The crystal's structure or ground state is in some doubt; see the notes after the results.", "values": {"electron_frohlich_coupling": 6.42, "electron_polaron_binding_meV": null, "electron_polaron_mass_m_e": null, "hole_frohlich_coupling": null, "hole_polaron_binding_meV": null, "hole_polaron_mass_m_e": null, "mean_longitudinal_polar_phonon_meV": 32}, "structure": {"cell": {"a": 8.577, "b": 5.389, "c": 6.964}, "sites": [["K", "4c", 0.1829, 0.25, 0.1594], ["B", "4c", 0.066, 0.25, 0.6886], ["F", "4c", 0.1878, 0.25, 0.5551], ["F", "4c", 0.4217, 0.25, 0.9029], ["F", "8d", 0.0789, 0.0381, 0.806]], "relaxed_in": "r²SCAN", "starting_structure": "a measured one from the Crystallography Open Database"}, "ground_state": {"method": "r²SCAN", "program": "our DFT code", "energy_above_hull_meV_per_atom": 0, "magnetic_order": "none"}, "notes_on_the_results": {"notes": ["ε∞ is 1.82 and ε₀ is 5.31, and 1/ε∞ − 1/ε₀, as a mean over directions, is 0.358. The longitudinal polar modes that screen most lie between 9 and 143 meV. One mean stands for them only roughly.", "Electrons, at Γ: the conductivity mass is 0.60, and α uses ⟨√m⟩² = 0.60. Summed over the polar modes, α is 6.42, and with a mean phonon of 32 meV the length √(ħ/2mω) is 14.1 Å. The polaron is bound by 232 meV, and its mass is 5.5. The polaron's binding and mass count as no value, since so strongly coupled a carrier may well trap itself and hop, which a large polaron's model doesn't describe.", "Holes, at a point near k = (0, 0, 0.3): the conductivity mass is 3.4, and α uses ⟨√m⟩² = 12. Summed over the polar modes, α is 28.42, and with a mean phonon of 32 meV the length √(ħ/2mω) is 3.1 Å. The polaron is bound by 2870 meV, and its mass is 43000. By direction and band, the masses run from about 4.6 to 30 or more, so one mass stands for them only roughly. The polaron's binding and mass are unsure, since so strongly coupled a carrier may well trap itself and hop, which a large polaron's model doesn't describe. None of these numbers for the holes counts as a value, since their band is so far from a parabola that the fitted conductivity mass may be far too light, and since in r²SCAN another valley at the zone-boundary point k = (0, 0.5, 0.5), or a flat stretch of the band, lies within 0.05 eV of their edge, and the model leaves that out.", "The remaining notes are on the crystal's structure and ground state.", "Only estimates put some other structures of this formula higher, so one may still be lower. They rest partly on a stored DFT result in ABINIT's r²SCAN, shifted by a fit to the scale of our DFT code's r²SCAN, and partly on a structure that a learned potential relaxed, and DFT didn't."]}, "run_times": {"this_property": ["Our DFT code, r²SCAN DFPT Γ-point phonons, permittivity and Born charges with their ground state (24 atoms, 36 k-points, further k-points of its own for the field's response): 48 s on 16 vCPUs (AMD EPYC).", "Our DFT code, r²SCAN single point with band energies, 2 runs (24 atoms, 36 k-points): 10 s (bands at 56 k-points) and 15 s (bands at 105 k-points) on 16 vCPUs (AMD EPYC).", "Our DFT code, r²SCAN single point with band energies, 3 runs (24 atoms, 36 k-points, bands at 12 k-points): 14 to 16 s each on 4 vCPUs (AMD EPYC), summing to 45 s.", "Together these used 22 vCPU-minutes."]}}